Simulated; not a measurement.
{"material": "Hf₃Rh₅ on AlN(0001)", "family": "contacts to nitride semiconductors", "design": {"semiconductor": "AlN", "face": "(0001)", "contact": "Hf3Rh5"}, "name": "Hf₃Rh₅ on AlN(0001)", "semiconductor": "AlN", "semiconductor_face": "(0001)", "contact": "Hf3Rh5", "contact_structure": "relaxed from COD 1523697", "contact_space_group": "Pbam", "spin": "none, so any magnetic order is left out", "terminating_element": null, "segregated_element": null, "method": "Periodic cells of alternating semiconductor and contact, each with two interfaces and its own orientation of the contact, which takes the strain. The learned potential PET-MAD chose each cell's endings and arrangement. Our DFT code then relaxed all but the semiconductor's middle in r²SCAN (PAW, 480 eV). A barrier joins r²SCAN's Fermi level to the bulk's HSE06 band edges through the electrostatic potential in that middle, with spin–orbit coupling in the valence edge. It is the named face's, and the interface energy is the mean of that face's and the opposite one's. The interface energy is against the bulk semiconductor and the strained contact, whose strain energy is the learned potential's, at the chemical potentials given, which are in the middle of any range that is left free, and against the pure element for any added atoms. That with no reservoir has each cell at the potentials that favour it least, of those that the two crystals allow. A relaxation has settled once its forces are under 0.12 eV/Å and the next step promises under 0.03 eV, or once they are under 0.35 eV/Å and two steps have gained under 0.03 eV.", "check_against_measurements": {"summary": "This method failed its comparison with measurements on such contacts. Against published electron barriers of 13 contacts on GaN and AlN, it was 1.16 eV off (root mean square), though studies of n-type and p-type layers differ by more than that among themselves. Within one study, the difference between two contacts was 1.00 eV off, which is worse than the 0.42 eV of predicting none. AlGaN₂, BN, most compounds and interface energies are unchecked. That comparison came before the search was made to favour stoichiometric faces, and a rerun of most of its cases was still worse than predicting none. The calculated gaps of GaN and AlN are 3.15 and 5.61 eV, against a measured 3.43 (Liu et al., MRS Proceedings) and 6.02 (Physical Review B 82, 075208, 2010). So these values are this method's, and aren't known to be a real contact's.", "properties": {}}, "notes": ["with one cell, the barrier is that of the arrangement found, and another search could give a different one", "on this polar face the barrier is rough, as the potential's slope in the semiconductor's middle is followed in a straight line to the face", "every interface is clean and at 0 K; the search lets the outer 3 to 4 Å of each crystal mix, which for a reactive metal can take up most or all of the contact, as that may be only 11 Å thick", "the search is short and can miss the lowest arrangement, and the barriers have no image lowering or band bending", "the k-mesh is shifted to leave out the zone's centre, so states at a band's very edge aren't sampled; a negative barrier means that the Fermi level lies in the band, and its size is rough", "VASP supplied the band edges' small steps from the k-mesh to the true extrema, and the spin–orbit shift", "in choosing the cells, any more or less N than a stoichiometric face has was priced at whichever end of the semiconductor's range of chemical potentials favours it least", "the search could add or remove outer atoms, so the element that meets the contact needn't be the one that usually ends this face"], "electron_barrier_eV": 2.81, "hole_barrier_eV": 2.8, "hse06_band_gap_eV": 5.61, "interface_energy_J_per_m2": 2.25, "interface_energy_with_no_reservoir_J_per_m2": 2.4, "values_are": "means over the cells", "cells_without_a_result": 0, "barrier_standard_error_eV": 0.27, "barrier_standard_error_is": "from the 0.27 eV by which such a contact's cells usually scatter", "chemical_potentials_against_the_elements_eV": {"Al": -1.63, "N": -1.63, "Hf": -1.26, "Rh": -0.76}, "cells": [{"contact_face": "(010)", "contact_strains_percent": [-2.9, -3.6], "area_angstrom2": 66.8, "formula": "Al72Hf37N72Rh60", "electron_barrier_eV": 2.81, "hole_barrier_eV": 2.8, "interface_energy_J_per_m2": 2.25, "rough_electron_barrier_at_the_opposite_face_eV": 2.36, "k_mesh": [6, 2, 1], "largest_force_eV_per_angstrom": 0.052, "relaxation_settled": true, "thickest_mixed_layer_angstrom": 0.0, "contact_atoms": 97, "contact_atoms_over_3.6_angstrom_from_the_semiconductors": 79, "structure_from_the_learned_potential": {"lattice_angstrom": [[0.0, 5.38, 0.0], [-12.424, 0.0, 0.0], [5.911, -1.564, 45.901]], "species": ["Rh", "Rh", "Rh", "Hf", "Hf", "Rh", "Rh", "Rh", "Rh", "Rh", "Hf", "Hf", "Hf", "Hf", "Rh", "Hf", "N", "N", "N", "N", "N", "N", "N", "N", "Al", "Al", "Al", "Al", "Al", "Al", "Al", "Al", "N", "N", "N", "N", "N", "N", "N", "N", "Al", "Al", "Al", "Al", "Al", "Al", "Al", "Al", "N", "N", "N", "N", "N", "N", "N", "N", "Al", "Al", "Al", "Al", "Al", "Al", "Al", "Al", "N", "N", "N", "N", "N", "N", "N", "N", "Al", "Al", "Al", "Al", "Al", "Al", "Al", "Al", "N", "N", "N", "N", "N", "N", "N", "N", "Al", "Al", "Al", "Al", "Al", "Al", "Al", "Al", "N", "N", "N", "N", "N", "N", "N", "N", "Al", "Al", "Al", "Al", "Al", "Al", "Al", "Al", "N", "N", "N", "N", "N", "N", "N", "N", "Al", "Al", "Al", "Al", "Al", "Al", "Al", "Al", "N", "N", "N", "N", "N", "N", "N", "N", "Al", "Al", "Al", "Al", "Al", "Al", "Al", "Al", "N", "N", "N", "N", "N", "N", "N", "N", "Al", "Al", "Al", "Al", "Al", "Al", "Al", "Al", "Rh", "Rh", "Rh", "Rh", "Rh", "Rh", "Hf", "Hf", "Hf", "Rh", "Rh", "Rh", "Rh", "Hf", "Rh", "Hf", "Hf", "Rh", "Rh", "Rh", "Rh", "Hf", "Hf", "Hf", "Rh", "Rh", "Rh", "Rh", "Rh", "Rh", "Hf", "Hf", "Hf", "Rh", "Rh", "Rh", "Hf", "Hf", "Hf", "Rh", "Rh", "Rh", "Rh", "Rh", "Rh", "Hf", "Hf", "Hf", "Rh", "Rh", "Rh", "Rh", "Rh", "Rh", "Hf", "Hf", "Hf", "Rh", "Rh", "Rh", "Hf", "Hf", "Hf", "Rh", "Rh", "Rh", "Rh", "Rh", "Rh", "Hf", "Hf", "Hf", "Rh", "Rh", "Rh", "Rh", "Rh", "Rh", "Hf", "Hf", "Hf"], "cartesian_positions_angstrom": [[-2.744, 3.858, -15.386], [-7.344, 4.077, -15.215], [-10.236, 4.315, -14.943], [-0.326, 4.454, -14.696], [-4.955, 4.634, -14.397], [-0.748, 1.922, -14.176], [-4.736, 2.134, -13.901], [-8.966, 2.442, -13.631], [-6.864, 0.426, -13.008], [-2.59, 0.211, -13.176], [-9.434, 5.418, -12.545], [-11.26, 2.756, -12.421], [-6.934, 3.081, -12.293], [-2.404, 3.034, -12.469], [-12.017, 0.115, -12.393], [-4.647, 0.76, -11.644], [-9.28, 0.042, -10.371], [-1.633, 2.728, -10.403], [-7.676, 2.747, -10.282], [-10.894, 2.725, -10.339], [-4.663, 2.52, -10.275], [-3.206, 5.342, -10.213], [-6.12, 5.339, -10.209], [-0.028, 0.027, -10.274], [-9.299, 1.85, -9.769], [-10.88, 4.542, -9.74], [-1.566, 4.509, -9.729], [-7.756, 4.533, -9.669], [-0.044, 1.815, -9.736], [-3.041, 1.762, -9.573], [-4.654, 4.302, -9.547], [-6.258, 1.755, -9.538], [-9.314, 1.814, -7.857], [-7.77, 4.495, -7.788], [-10.861, 4.507, -7.836], [-1.552, 4.48, -7.818], [-0.015, 1.818, -7.837], [-3.09, 1.781, -7.728], [-4.66, 4.425, -7.708], [-6.22, 1.778, -7.702], [-10.872, 2.71, -7.227], [-12.42, 0.015, -7.216], [-9.327, 0.026, -7.198], [-7.792, 2.702, -7.162], [-1.533, 2.706, -7.157], [-6.221, 5.351, -7.129], [-3.09, 5.351, -7.149], [-4.653, 2.649, -7.092], [-9.322, 0.009, -5.302], [-10.871, 2.696, -5.319], [-6.215, 5.369, -5.259], [-7.776, 2.693, -5.281], [-3.101, 5.371, -5.271], [-4.657, 2.673, -5.237], [0.002, 0.006, -5.311], [-1.545, 2.693, -5.277], [-10.873, 4.486, -4.69], [0.009, 1.794, -4.683], [-7.778, 4.484, -4.67], [-9.329, 1.797, -4.679], [-4.656, 4.477, -4.661], [-6.224, 1.787, -4.664], [-1.541, 4.485, -4.672], [-3.094, 1.786, -4.663], [-10.871, 4.483, -2.781], [0.0, 1.793, -2.781], [-7.765, 4.483, -2.781], [-9.318, 1.793, -2.781], [-4.659, 4.483, -2.781], [-6.212, 1.793, -2.781], [-1.553, 4.483, -2.781], [-3.106, 1.793, -2.781], [-9.318, 0.0, -2.193], [-10.871, 2.69, -2.193], [-6.212, 5.38, -2.193], [-7.765, 2.69, -2.193], [-3.106, 5.38, -2.193], [-4.659, 2.69, -2.193], [0.0, 0.0, -2.193], [-1.553, 2.69, -2.193], [-9.318, 0.0, -0.294], [-10.871, 2.69, -0.294], [-6.212, 5.38, -0.294], [-7.765, 2.69, -0.294], [-3.106, 5.38, -0.294], [-4.659, 2.69, -0.294], [0.0, 0.0, -0.294], [-1.553, 2.69, -0.294], [-10.871, 4.483, 0.294], [0.0, 1.793, 0.294], [-7.765, 4.483, 0.294], [-9.318, 1.793, 0.294], [-4.659, 4.483, 0.294], [-6.212, 1.793, 0.294], [-1.553, 4.483, 0.294], [-3.106, 1.793, 0.294], [-10.871, 4.483, 2.193], [0.0, 1.793, 2.193], [-7.765, 4.483, 2.193], [-9.318, 1.793, 2.193], [-4.659, 4.483, 2.193], [-6.212, 1.793, 2.193], [-1.553, 4.483, 2.193], [-3.106, 1.793, 2.193], [-9.318, 0.0, 2.781], [-10.871, 2.69, 2.781], [-6.212, 5.38, 2.781], [-7.765, 2.69, 2.781], [-3.106, 5.38, 2.781], [-4.659, 2.69, 2.781], [0.0, 0.0, 2.781], [-1.553, 2.69, 2.781], [-9.317, 0.003, 4.703], [-10.865, 2.693, 4.692], [-6.222, 5.38, 4.69], [-7.771, 2.693, 4.693], [-3.106, 5.378, 4.678], [-4.666, 2.686, 4.682], [0.01, 0.0, 4.69], [-1.546, 2.685, 4.682], [-10.866, 4.481, 5.282], [0.011, 1.794, 5.265], [-7.77, 4.481, 5.283], [-9.318, 1.797, 5.28], [-4.665, 4.483, 5.242], [-6.223, 1.795, 5.265], [-1.548, 4.483, 5.241], [-3.106, 1.795, 5.246], [-1.549, 4.483, 7.138], [-4.662, 4.483, 7.14], [-3.106, 1.801, 7.15], [-6.229, 1.796, 7.184], [-12.406, 1.796, 7.184], [-9.316, 1.8, 7.208], [-10.868, 4.478, 7.213], [-7.767, 4.479, 7.215], [-3.105, 5.378, 7.685], [-1.548, 2.697, 7.708], [-4.665, 2.697, 7.71], [-0.016, 5.377, 7.734], [-6.195, -0.002, 7.737], [-9.318, 0.014, 7.78], [-10.862, 2.686, 7.791], [-7.772, 2.686, 7.793], [-3.105, 5.371, 9.579], [-1.54, 2.68, 9.622], [-4.674, 2.68, 9.625], [-0.062, 5.361, 9.653], [-6.153, 5.364, 9.656], [-9.32, 0.011, 9.702], [-10.85, 2.672, 9.765], [-7.784, 2.671, 9.767], [-3.106, 1.785, 10.143], [-7.739, 4.511, 10.23], [-0.035, 1.766, 10.237], [-10.901, 4.51, 10.233], [-6.176, 1.766, 10.252], [-4.593, 4.449, 10.291], [-1.62, 4.446, 10.296], [-9.319, 1.744, 10.527], [-7.266, 3.031, 12.215], [-11.43, 3.038, 12.227], [-3.127, 0.37, 12.299], [-3.134, 3.083, 12.321], [-11.511, 0.401, 12.344], [-7.189, 0.401, 12.355], [-9.348, 4.381, 13.203], [-5.185, 4.365, 13.373], [-1.082, 4.364, 13.38], [-9.351, 1.743, 13.476], [-5.189, 1.778, 13.763], [-1.084, 1.779, 13.772], [-7.329, 3.49, 14.926], [-3.137, 0.789, 14.983], [-11.369, 3.489, 14.938], [-11.365, 0.816, 14.943], [-7.33, 0.817, 14.946], [-3.139, 3.483, 15.096], [-5.252, 5.196, 16.215], [-9.349, 5.174, 16.224], [-1.023, 5.197, 16.219], [-5.243, 2.6, 16.612], [-9.348, 2.597, 16.623], [-1.032, 2.599, 16.614], [-7.294, 1.25, 17.746], [-11.403, 1.251, 17.747], [-3.138, 1.281, 17.723], [-7.286, 3.942, 17.83], [-11.413, 3.942, 17.83], [-3.138, 3.968, 17.854], [-5.212, 5.294, 18.935], [-9.349, 5.286, 18.948], [-1.064, 5.294, 18.936], [-5.211, 2.501, 19.36], [-9.348, 2.5, 19.366], [-1.064, 2.502, 19.363], [-7.276, 3.477, 20.599], [-11.419, 3.478, 20.599], [-3.14, 3.473, 20.594], [-7.279, 0.787, 20.603], [-11.419, 0.789, 20.607], [-3.141, 0.783, 20.59], [-5.208, 4.454, 21.838], [-9.348, 4.453, 21.84], [-1.071, 4.453, 21.832], [-5.206, 1.662, 22.253], [-9.345, 1.658, 22.258], [-1.069, 1.659, 22.246], [-7.276, 3.002, 23.36], [-11.421, 2.994, 23.346], [-3.143, 3.006, 23.355], [-7.269, 0.312, 23.47], [-11.424, 0.301, 23.478], [-3.143, 0.317, 23.463], [-5.197, 4.348, 24.575], [-9.337, 4.345, 24.567], [-1.089, 4.351, 24.563], [-5.201, 1.766, 24.994], [-9.34, 1.752, 24.993], [-1.087, 1.767, 24.973], [-7.25, 0.773, 26.224], [-11.447, 0.793, 26.2], [-3.141, 0.797, 26.236], [-7.259, 3.455, 26.235], [-11.44, 3.472, 26.184], [-3.139, 3.478, 26.233], [-5.189, 5.186, 27.525], [-9.39, 5.184, 27.405], [-1.053, 5.184, 27.481], [-5.195, 2.595, 28.017], [-9.378, 2.564, 27.826], [-1.035, 2.576, 27.907], [-7.239, 1.225, 28.95], [-11.475, 1.213, 29.06], [-3.104, 1.235, 29.004], [-7.287, 4.004, 28.954], [-11.445, 3.937, 29.02], [-3.09, 3.956, 28.967], [-4.995, 5.357, 30.311], [-9.37, 5.102, 30.148], [-1.151, 5.246, 30.328]]}, "structure_relaxed_in_r2scan": {"lattice_angstrom": [[0.0, 5.38, 0.0], [-12.424, 0.0, 0.0], [5.963, -1.646, 45.866]], "species": ["Rh", "Rh", "Rh", "Hf", "Hf", "Rh", "Rh", "Rh", "Rh", "Rh", "Hf", "Hf", "Hf", "Hf", "Rh", "Hf", "N", "N", "N", "N", "N", "N", "N", "N", "Al", "Al", "Al", "Al", "Al", "Al", "Al", "Al", "N", "N", "N", "N", "N", "N", "N", "N", "Al", "Al", "Al", "Al", "Al", "Al", "Al", "Al", "N", "N", "N", "N", "N", "N", "N", "N", "Al", "Al", "Al", "Al", "Al", "Al", "Al", "Al", "N", "N", "N", "N", "N", "N", "N", "N", "Al", "Al", "Al", "Al", "Al", "Al", "Al", "Al", "N", "N", "N", "N", "N", "N", "N", "N", "Al", "Al", "Al", "Al", "Al", "Al", "Al", "Al", "N", "N", "N", "N", "N", "N", "N", "N", "Al", "Al", "Al", "Al", "Al", "Al", "Al", "Al", "N", "N", "N", "N", "N", "N", "N", "N", "Al", "Al", "Al", "Al", "Al", "Al", "Al", "Al", "N", "N", "N", "N", "N", "N", "N", "N", "Al", "Al", "Al", "Al", "Al", "Al", "Al", "Al", "N", "N", "N", "N", "N", "N", "N", "N", "Al", "Al", "Al", "Al", "Al", "Al", "Al", "Al", "Rh", "Rh", "Rh", "Rh", "Rh", "Rh", "Hf", "Hf", "Hf", "Rh", "Rh", "Rh", "Rh", "Hf", "Rh", "Hf", "Hf", "Rh", "Rh", "Rh", "Rh", "Hf", "Hf", "Hf", "Rh", "Rh", "Rh", "Rh", "Rh", "Rh", "Hf", "Hf", "Hf", "Rh", "Rh", "Rh", "Hf", "Hf", "Hf", "Rh", "Rh", "Rh", "Rh", "Rh", "Rh", "Hf", "Hf", "Hf", "Rh", "Rh", "Rh", "Rh", "Rh", "Rh", "Hf", "Hf", "Hf", "Rh", "Rh", "Rh", "Hf", "Hf", "Hf", "Rh", "Rh", "Rh", "Rh", "Rh", "Rh", "Hf", "Hf", "Hf", "Rh", "Rh", "Rh", "Rh", "Rh", "Rh", "Hf", "Hf", "Hf"], "cartesian_positions_angstrom": [[-2.794, 3.86, -15.364], [-7.449, 4.109, -15.163], [-10.335, 4.296, -14.877], [-0.393, 4.484, -14.671], [-5.048, 4.594, -14.451], [-0.784, 1.96, -14.141], [-4.746, 2.12, -13.925], [-8.976, 2.406, -13.653], [-6.874, 0.453, -12.991], [-2.606, 0.217, -13.149], [-9.441, 5.397, -12.545], [-11.253, 2.742, -12.412], [-6.967, 3.086, -12.27], [-2.449, 3.047, -12.432], [-12.015, 0.139, -12.342], [-4.644, 0.743, -11.678], [-9.272, 0.036, -10.354], [-1.642, 2.733, -10.365], [-7.676, 2.746, -10.252], [-10.899, 2.723, -10.317], [-4.66, 2.544, -10.237], [-3.202, 5.347, -10.162], [-6.116, 5.353, -10.15], [-0.024, 0.025, -10.232], [-9.298, 1.845, -9.779], [-10.872, 4.541, -9.75], [-1.571, 4.512, -9.714], [-7.744, 4.54, -9.666], [-0.055, 1.82, -9.74], [-3.057, 1.764, -9.569], [-4.655, 4.319, -9.538], [-6.24, 1.761, -9.536], [-9.314, 1.81, -7.836], [-7.771, 4.496, -7.764], [-10.857, 4.503, -7.818], [-1.551, 4.481, -7.785], [-0.015, 1.818, -7.815], [-3.092, 1.786, -7.704], [-4.658, 4.431, -7.677], [-6.218, 1.784, -7.68], [-10.87, 2.708, -7.233], [-12.416, 0.014, -7.225], [-9.327, 0.024, -7.203], [-7.791, 2.702, -7.169], [-1.533, 2.706, -7.157], [-6.22, 5.355, -7.138], [-3.09, 5.355, -7.153], [-4.653, 2.654, -7.094], [-9.32, 0.011, -5.291], [-10.869, 2.696, -5.308], [-6.215, 5.37, -5.25], [-7.775, 2.693, -5.271], [-3.099, 5.373, -5.259], [-4.657, 2.675, -5.226], [0.004, 0.008, -5.302], [-1.545, 2.693, -5.264], [-10.872, 4.487, -4.698], [0.011, 1.795, -4.69], [-7.776, 4.485, -4.678], [-9.327, 1.798, -4.685], [-4.656, 4.479, -4.669], [-6.223, 1.788, -4.671], [-1.54, 4.486, -4.68], [-3.094, 1.786, -4.668], [-10.871, 4.483, -2.781], [0.0, 1.793, -2.781], [-7.765, 4.483, -2.781], [-9.318, 1.793, -2.781], [-4.659, 4.483, -2.781], [-6.212, 1.793, -2.781], [-1.553, 4.483, -2.781], [-3.106, 1.793, -2.781], [-9.318, 0.0, -2.193], [-10.871, 2.69, -2.193], [-6.212, 5.38, -2.193], [-7.765, 2.69, -2.193], [-3.106, 5.38, -2.193], [-4.659, 2.69, -2.193], [0.0, 0.0, -2.193], [-1.553, 2.69, -2.193], [-9.318, 0.0, -0.294], [-10.871, 2.69, -0.294], [-6.212, 5.38, -0.294], [-7.765, 2.69, -0.294], [-3.106, 5.38, -0.294], [-4.659, 2.69, -0.294], [0.0, 0.0, -0.294], [-1.553, 2.69, -0.294], [-10.871, 4.483, 0.294], [0.0, 1.793, 0.294], [-7.765, 4.483, 0.294], [-9.318, 1.793, 0.294], [-4.659, 4.483, 0.294], [-6.212, 1.793, 0.294], [-1.553, 4.483, 0.294], [-3.106, 1.793, 0.294], [-10.871, 4.483, 2.193], [0.0, 1.793, 2.193], [-7.765, 4.483, 2.193], [-9.318, 1.793, 2.193], [-4.659, 4.483, 2.193], [-6.212, 1.793, 2.193], [-1.553, 4.483, 2.193], [-3.106, 1.793, 2.193], [-9.318, 0.0, 2.781], [-10.871, 2.69, 2.781], [-6.212, 5.38, 2.781], [-7.765, 2.69, 2.781], [-3.106, 5.38, 2.781], [-4.659, 2.69, 2.781], [0.0, 0.0, 2.781], [-1.553, 2.69, 2.781], [-9.318, 0.007, 4.694], [-10.865, 2.696, 4.684], [-6.222, 5.384, 4.681], [-7.771, 2.697, 4.684], [-3.106, 5.382, 4.669], [-4.666, 2.69, 4.673], [0.009, 0.004, 4.681], [-1.547, 2.689, 4.673], [-10.866, 4.484, 5.291], [0.011, 1.799, 5.272], [-7.77, 4.485, 5.293], [-9.317, 1.801, 5.291], [-4.664, 4.486, 5.251], [-6.223, 1.798, 5.273], [-1.548, 4.486, 5.25], [-3.107, 1.799, 5.252], [-1.552, 4.487, 7.133], [-4.662, 4.487, 7.135], [-3.107, 1.806, 7.141], [-6.231, 1.802, 7.175], [-12.406, 1.801, 7.174], [-9.318, 1.806, 7.203], [-10.868, 4.485, 7.205], [-7.768, 4.484, 7.208], [-3.106, 5.384, 7.706], [-1.548, 2.701, 7.727], [-4.666, 2.7, 7.729], [-0.019, 5.383, 7.755], [-6.194, 0.005, 7.757], [-9.319, 0.019, 7.805], [-10.864, 2.693, 7.813], [-7.772, 2.692, 7.816], [-3.104, 5.384, 9.574], [-1.54, 2.684, 9.615], [-4.675, 2.684, 9.617], [-0.063, 5.372, 9.644], [-6.15, 5.373, 9.648], [-9.321, 0.018, 9.705], [-10.853, 2.679, 9.754], [-7.783, 2.679, 9.759], [-3.107, 1.797, 10.169], [-7.734, 4.529, 10.269], [-0.04, 1.77, 10.259], [-10.907, 4.525, 10.272], [-6.172, 1.769, 10.272], [-4.589, 4.454, 10.314], [-1.621, 4.452, 10.318], [-9.32, 1.759, 10.526], [-7.264, 3.023, 12.214], [-11.432, 3.029, 12.226], [-3.131, 0.389, 12.374], [-3.129, 3.086, 12.337], [-11.517, 0.402, 12.406], [-7.18, 0.4, 12.414], [-9.347, 4.365, 13.245], [-5.192, 4.346, 13.375], [-1.076, 4.348, 13.382], [-9.349, 1.734, 13.603], [-5.177, 1.77, 13.812], [-1.092, 1.77, 13.823], [-7.316, 3.441, 14.934], [-3.137, 0.742, 15.027], [-11.377, 3.442, 14.945], [-11.386, 0.775, 14.979], [-7.308, 0.776, 14.979], [-3.138, 3.45, 15.09], [-5.245, 5.157, 16.235], [-9.346, 5.159, 16.227], [-1.029, 5.158, 16.237], [-5.23, 2.572, 16.631], [-9.346, 2.575, 16.637], [-1.043, 2.571, 16.632], [-7.288, 1.233, 17.742], [-11.406, 1.234, 17.743], [-3.138, 1.262, 17.724], [-7.285, 3.924, 17.858], [-11.411, 3.924, 17.857], [-3.137, 3.949, 17.89], [-5.215, 5.268, 18.955], [-9.348, 5.261, 18.957], [-1.057, 5.268, 18.955], [-5.214, 2.477, 19.377], [-9.348, 2.476, 19.378], [-1.06, 2.478, 19.378], [-7.278, 3.467, 20.609], [-11.418, 3.467, 20.609], [-3.137, 3.46, 20.599], [-7.278, 0.776, 20.606], [-11.417, 0.776, 20.61], [-3.136, 0.771, 20.585], [-5.204, 4.451, 21.833], [-9.348, 4.45, 21.836], [-1.069, 4.449, 21.832], [-5.201, 1.66, 22.248], [-9.346, 1.658, 22.252], [-1.074, 1.659, 22.244], [-7.273, 2.987, 23.344], [-11.422, 2.98, 23.335], [-3.139, 2.994, 23.348], [-7.27, 0.3, 23.478], [-11.425, 0.293, 23.488], [-3.139, 0.309, 23.474], [-5.191, 4.347, 24.569], [-9.344, 4.346, 24.566], [-1.085, 4.347, 24.568], [-5.194, 1.763, 24.988], [-9.344, 1.759, 24.986], [-1.084, 1.762, 24.975], [-7.251, 0.77, 26.195], [-11.446, 0.781, 26.187], [-3.136, 0.785, 26.227], [-7.264, 3.452, 26.214], [-11.437, 3.449, 26.191], [-3.13, 3.46, 26.233], [-5.189, 5.155, 27.466], [-9.379, 5.156, 27.395], [-1.062, 5.156, 27.458], [-5.186, 2.55, 27.975], [-9.366, 2.531, 27.817], [-1.052, 2.546, 27.911], [-7.243, 1.18, 28.912], [-11.459, 1.188, 29.036], [-3.114, 1.184, 29.019], [-7.27, 3.958, 28.939], [-11.436, 3.921, 28.982], [-3.11, 3.911, 28.996], [-5.056, 5.29, 30.245], [-9.351, 5.02, 30.158], [-1.1, 5.212, 30.315]]}}], "notes_on_the_results": {"notes": ["the search could add or remove atoms at the chemical potentials given, as if from a reservoir, and the interface energy includes what that gained; had the two crystals been their only source, with pure elements left over, the same cells would give 2.40 J/m², or less if those elements reacted in turn"]}, "run_times": ["structure search with the learned potential PET-MAD (241 atoms): 694 s on 16 vCPUs (Intel Xeon).", "r²SCAN relaxation in our DFT code (241 atoms): 1,273 s on 16 vCPUs (AMD EPYC).", "r²SCAN single point in our DFT code (241 atoms): 7,606 s on 16 vCPUs (Intel Xeon)."]}